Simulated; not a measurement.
{"formula": "Ag2Al2SeS3", "space_group": "C2", "property": "infrared spectrum", "method": {"name": "r²SCAN, from the harmonic vibrations at Γ and the Born charges", "program": "dft", "known_error": "In our tests of r²SCAN on 200 measured infrared and Raman lines of 41 crystals, half of the frequencies were within 1.6% and nine in ten within 7%, soft ones worst, but no intensity was compared with a measurement."}, "notes": ["By symmetry, the optical modes are 10A + 11B, seen in both Raman and infrared spectra.", "The lines are at their harmonic, transverse frequencies. Stability away from Γ wasn't calculated. Only some are described one by one, mostly the strongest. Intensities are areas, averaged over directions and for a mole of the formula as it's written. A relative one has the largest as 100. Brackets give the direction of the field that is absorbed. Only the main shares of the kinetic energy are given. A line with no motion named may still stretch bonds.", "The remaining notes are on the crystal's structure and ground state.", "r²SCAN puts Cu's and Ag's filled d levels too high, so such a compound's gap is typically 0.6 to 1.1 eV too narrow, and can close."], "caution": "Some of these results are doubtful; see the notes after them.", "structure": {"cell": {"a": 11.923, "b": 5.751, "c": 5.847, "beta": 118.54}, "sites": [["Ag", "4c", 0.134, 0, 0.8711], ["Al", "4c", 0.127, 0.5176, 0.3822], ["Se", "2a", 0, 0.2956, 0], ["S", "2b", 0, 0.7198, 0.5], ["S", "4c", 0.2508, 0.2668, 0.7026]], "relaxed_in": "r²SCAN", "starting_structure": "a calculated one from the Open Quantum Materials Database"}, "values": {"infrared_active_lines": 21, "strongest_line_cm-1": 438, "its_intensity_km_per_mol": 736, "total_intensity_km_per_mol": 2773, "highest_polar_longitudinal_frequency_cm-1": 486, "lines": [{"frequency_cm-1": 30, "symmetry": "B (⊥ b)", "relative_intensity": 0, "raman_active": true, "kinetic_energy": "Ag 79%"}, {"frequency_cm-1": 212, "symmetry": "A (∥ b)", "relative_intensity": 7, "raman_active": true, "kinetic_energy": "S 85%"}, {"frequency_cm-1": 222, "symmetry": "B (⊥ b)", "relative_intensity": 18, "raman_active": true, "kinetic_energy": "S 83%"}, {"frequency_cm-1": 310, "symmetry": "B (⊥ b)", "relative_intensity": 20, "raman_active": true, "kinetic_energy": "Al 38%, S 32%, Se 31%", "motion": "stretches Al–Se"}, {"frequency_cm-1": 383, "symmetry": "A (∥ b)", "relative_intensity": 14, "raman_active": true, "kinetic_energy": "Al 79%, S 16%", "motion": "stretches Al–Se"}, {"frequency_cm-1": 401, "symmetry": "B (⊥ b)", "relative_intensity": 53, "raman_active": true, "kinetic_energy": "S 63%, Al 34%", "motion": "stretches Al–S"}, {"frequency_cm-1": 417, "symmetry": "A (∥ b)", "relative_intensity": 21, "raman_active": true, "kinetic_energy": "Al 72%, S 27%", "motion": "stretches Al–S"}, {"frequency_cm-1": 423, "symmetry": "B (⊥ b)", "relative_intensity": 46, "raman_active": true, "kinetic_energy": "Al 70%, S 30%", "motion": "stretches Al–S"}, {"frequency_cm-1": 436, "symmetry": "A (∥ b)", "relative_intensity": 82, "raman_active": true, "kinetic_energy": "S 51%, Al 49%", "motion": "stretches Al–S"}, {"frequency_cm-1": 438, "symmetry": "B (⊥ b)", "relative_intensity": 100, "raman_active": true, "kinetic_energy": "S 53%, Al 47%", "motion": "stretches Al–S"}], "all_absorbing_lines_cm-1": [30, 39, 55, 71, 107, 107, 156, 175, 202, 212, 222, 232, 232, 272, 310, 383, 401, 417, 423, 436, 438], "their_relative_intensities": [0, 0, 0, 0, 2, 3, 4, 1, 4, 7, 18, 1, 2, 0, 20, 14, 53, 21, 46, 82, 100]}, "ground_state": {"method": "r²SCAN", "program": "dft", "energy_above_hull_meV_per_atom": 3, "magnetic_order": "none"}, "notes_on_the_results": {"notes": ["The second strongest line, at 436 cm⁻¹, is 82% as strong as the strongest, so a small error could make them change places.", "The Born charges, as means over directions and each element's atoms, are 1.05 for Ag, 2.65 for Al, −1.68 for Se and −1.90 for S."]}, "run_times": {"this_property": ["r²SCAN DFPT Γ-point phonons, permittivity and Born charges with their ground state (8 atoms, 96 k-points, 192-point k-mesh for the field's response in a reduced basis): 3.8 min on 16 vCPUs (AMD EPYC)."]}}